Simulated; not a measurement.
{"formula": "CdS", "space_group": "P6_3mc", "property": "pair of antisites", "of": {"defect": "Cd and S on each other's sites", "charge": 0}, "method": {"name": "r²SCAN+rVV10 supercell, relaxed in a fixed cell", "program": "dft", "known_error": "It wasn't checked against measurement; in our tests larger cells changed it by up to 0.52 eV, and may change it by more where the two atoms aren't neighbours or leave their sites."}, "notes": ["Two nearby atoms of unlike elements, from among Cd and S, were exchanged in a supercell of 72 atoms that repeats every 12.4 Å, and all atoms were relaxed in the fixed cell.", "Only the neutral defect was calculated, though in a crystal with a gap a charged one may cost less.", "An element's sites are numbered in the order in which the structure lists them.", "The remaining notes are on the crystal's structure and ground state.", "A crystal with this formula and space group has been made, but this one began from another, predicted structure, and needn't have the same arrangement of atoms.", "The gap in r²SCAN+rVV10 is typically 20 to 30% too narrow, by our tests."], "values": {"energy_to_exchange_two_nearby_atoms_eV": 6.29}, "structure": {"cell": {"a": 4.141, "c": 13.489}, "sites": [["Cd", "2a", 0, 0, 0], ["Cd", "2b", "1/3", "2/3", 0.2502], ["S", "2a", 0, 0, 0.188], ["S", "2b", "1/3", "2/3", 0.4382]], "relaxed_in": "r²SCAN+rVV10", "starting_structure": "a calculated one from the Alexandria database"}, "ground_state": {"method": "r²SCAN+rVV10", "program": "dft", "energy_above_hull_meV_per_atom": 0, "magnetic_order": "none"}, "notes_on_the_results": {"notes": ["The cheapest pair that stays exchanged is Cd2–S2 (2.54 Å), whose exchange takes 6.29 eV.", "The mean distance to the atoms that were nearest to each site goes from 2.53 to 2.66 Å with S on Cd2's site (3 S and 1 Cd, which end at 2.41 to 2.74 Å) and from 2.53 to 2.84 Å with Cd on S2's site (3 Cd and 1 S, which end at 2.41 to 2.98 Å). Those atoms are each site's nearest before the swap, and needn't be so afterwards. The distances that shorten by 0.4 Å or more, to under 3.6 Å, are 3 Cd–S from 4.14 to 3.43 Å. In all, 1 S and 1 Cd move by 0.9 to 1.0 Å.", "The exchanged atoms' moments: S +0.7 μB, against +0.0 on its own site. Each is counted in a sphere whose size follows the atom's shortest bond, so part of a change can come from that. It has a moment of 2.00 μB. The crystal's gap in r²SCAN+rVV10 is 1.56 eV, and the swap leaves 1.0 electrons in it, about 0.4 eV above the valence band (from 0.1 to 0.5 eV in this cell), and 2.0 electrons in it, about 1.2 eV above the valence band. In so small a cell, the swap's energy can lie 0.5 eV from a lone one's.", "A learned potential (PET-OMat) gave DFT its first guesses, and found no other low minimum by pushing the atoms around this pair, leaving aside any in which it goes back. Also relaxed: Cd1–S1 (2.54 Å), 0.01 eV higher; Cd1–S2 (4.85 Å), 0.43 eV higher; Cd2–S1 (4.85 Å), 0.48 eV higher. Cd2–S1 (2.53 Å) and Cd1–S2 (2.53 Å) don't count, since on relaxing one of the two atoms goes back to its own site. The relaxation kept any symmetry that the pair has, which may be all that stops its atoms from going back."]}, "run_times": {"this_property": ["The learned potential PET-OMat, relaxations of a supercell with an antisite pair, 2 runs (72 atoms): 50 s (2 defect positions) and 68 s (4 defect positions) on 16 vCPUs.", "r²SCAN+rVV10 relaxation in a fixed cell, 11 runs (72 atoms, 2×2×2 k-mesh): from 38 s (4 steps) to 5.1 min (22 steps) on 16 vCPUs (AMD EPYC), summing to 19 min.", "r²SCAN+rVV10 single point, 19 runs (72 atoms): from 39 s to 1.8 min (both of those: 2×2×2 k-mesh, spin-polarised) on 16 vCPUs (AMD EPYC), summing to 22 min.", "r²SCAN+rVV10 single point, 2 runs (8 atoms): 11 s (72 k-points) and 13 s (162 k-points) on 4 vCPUs (AMD EPYC).", "Together these used 11 vCPU-hours.", "Its runs, timed or not, include those on the perfect crystal."]}}